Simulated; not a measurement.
{"formula": "Hf2CoIr2CuGa2", "space_group": "P-4m2", "property": "magnetic ground state among collinear orders", "method": {"name": "r²SCAN", "program": "dft", "known_error": "On metals of V to Ni other than oxides and halides in our tests, it told rightly whether a magnet has a net moment or is an antiferromagnet in 82 of 96, made strong magnets' net moments 14% too large on average, and gave moments to 13 of 22 that have no magnetic order. Its competing phases and elements may have used any of our builds. Put on one zero, their energies agreed within 0.13 meV per atom in nine of ten, but about one magnetic run in fifty ended in another state."}, "notes": ["The moments are spins alone, and a site's is that within a sphere whose radius is about 0.4 of its atom's shortest bond.", "A label such as Ir2 counts that element's sites, in the structure's order.", "The values with spin–orbit coupling rest on a further run, with no atom moved and the spins started along c. All the others leave it out.", "r²SCAN puts the magnetic metals Cr, Fe and Co too low in energy beside many of their compounds, so one that has been made can seem unstable, most of all where that element is among its competing phases.", "Plain r²SCAN's moments in the antiferromagnetic metals that we tested were about right where the measured ones are large, but 1 to 2 μB too high where those are about 2 μB or less. Plain r²SCAN also gives moments, small or large, to many metals that have no magnetic order."], "caution": "Some of these results are doubtful; see the notes after them.", "values": {"magnetic_order": "antiferromagnetic", "kind_of_order_is_decided_in_this_method": true, "net_moment_μB_per_formula_unit": 0.0, "site_moments_μB": {"Co": [1.57, -1.57], "Ir2": [0.12, -0.12]}, "with_spin_orbit": {"sizes_of_spin_moments_μB": {"Co": 1.57}}, "without_it_on_the_same_k_points": {"sizes_of_spin_moments_μB": {"Co": 1.57}}, "list_of_orders": [{"order": "the ground state's order (spins opposed in all of the Co–Co pairs at 4.40 Å and none at 6.25 Å)", "energy_meV_per_magnetic_atom": -25}, {"order": "parallel spins", "energy_meV_per_magnetic_atom": 0}, {"order": "spins opposed in all of the Co–Co pairs at 4.40 Å and all at 6.25 Å", "energy_meV_per_magnetic_atom": 50}, {"order": "spins opposed in none of the Co–Co pairs at 4.40 Å and all at 6.25 Å", "energy_meV_per_magnetic_atom": 62}]}, "structure": {"cell": {"a": 4.396, "c": 6.245}, "sites": [["Hf", "2g", 0, 0.5, 0.2478], ["Co", "1a", 0, 0, 0], ["Ir", "1b", 0.5, 0.5, 0], ["Ir", "1d", 0, 0, 0.5], ["Cu", "1c", 0.5, 0.5, 0.5], ["Ga", "2g", 0, 0.5, 0.7531]], "relaxed_in": "r²SCAN", "starting_structure": "a calculated one from the Open Quantum Materials Database"}, "ground_state": {"method": "r²SCAN", "program": "dft", "energy_above_hull_meV_per_atom": 61}, "notes_on_the_results": {"notes": ["By their coarse meshes of k-points, the list's energies can be several meV off.", "Spins are opposed in all of the Co–Co pairs at 4.40 Å and in none at 6.22 Å. The spins form alternating (110) layers, 3.1 Å apart.", "This is the lowest state found from seven collinear starts. The list's distances and energies, per Co, are from rougher runs with fewer k-points, on the structure relaxed from parallel spins. With the full k-points, and relaxed only where that promised a gain, this state lies 22 meV per Co below parallel spins. Relaxing this order promised next to no gain, so its structure is the one to which the parallel start relaxed. The list leaves out further states, from +103 up."]}}